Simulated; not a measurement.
{"film": "amorphous InGaZnO₄ (cooled at 270 K/ps)", "defect": "none", "method": "Plane-wave PAW DFT in VASP 6.6.1, with the potentials In_d, Ga_d_GW, Zn, O and H, at 450 eV, in a periodic amorphous cell of about 72 metal atoms, made self-consistent at the one k-point (¼, ¼, ¼). Each run begins with a rough one in PBEsol, which in a charged cell gives a BRMIX warning, as it starts from neutral atoms. Every run is a single point at a structure that r²SCAN relaxed in our DFT code, in a cell that a learned potential had quenched. The O K edge is the absorption of X-rays by one O's 1s electron, in the dipole approximation, as the mean of three polarisations. The cell is made self-consistent, without spin, with a whole 1s electron or half of one taken from that O and from the cell, in the meta-GGA r²SCAN or LAK. With that density held, the empty levels are found at four special k-points. A line's energy is its level, plus the cost in total energy of the whole hole in the same functional, plus one constant for each method, which puts crystalline ZnO's highest peak at 537.6 eV, the median of seven published spectra, which span 1.1 eV. Lines are Gaussians, 1 eV wide at half height, and there are no vibrations or excitations of a second electron. Everything is for 528 to 548 eV. The edge is where the cross-section first reaches 0.25 Mb, the mean energy is weighted by it, and a peak is a maximum that stands out by 3% of the highest. An initial-state shift is the depth of r²SCAN's 1s level with no hole, less the mean in the perfect cell. The O were drawn at random. In, Ga and Zn count as bonded to O within 2.65, 2.35 and 2.5 Å, and to H within 2.45, 2.2 and 2.25, and H to O within 1.3.", "film's_making": "The film is modelled by 8 cubic, periodic and stoichiometric cells of 168 atoms, with no surface and no hydrogen of their own. A learned potential cooled each from a melt, at 270 K/ps from 1,900 to 700 K, at no pressure. r²SCAN relaxed the cells to zero pressure, though a cube keeps a shear stress of about 1 GPa, and aged them: it put a vacancy (neutral, and +2) or a proton at each O, or a hydride beside each metal atom, relaxed, undid that and relaxed again, and kept any form that was over 0.04 eV lower with no O–O or metal–metal bond. A wider search can still find lower ones. A sputtered or ALD film isn't made so, and its structure may differ.", "known_errors": "At three sites in r²SCAN with a whole hole, a 3×3×3 mesh in place of the four k-points changed the cross-section by 1% on average, and moved the edge and peaks by at most 0.1 eV, though a faint peak can come or go. No larger cell was tried, and no second code has repeated a spectrum.", "lab_check": "Six measured peaks of crystalline β-Ga₂O₃, In₂O₃ and Mg(OH)₂ were compared with our nearest ones. On the scale that we had fixed beforehand, from the highest peaks of ZnO and MgO, r²SCAN's with a whole hole were 1.0 eV off on average, or 30% of the peaks' spacing, which misses our bar of 15%. That matched different peaks of MgO, so after seeing the spectra we set the scale here on ZnO alone. On it the miss is 0.5 eV (15%) with a whole hole in either functional, which is no fresh test. Half a hole does as well on the oxides, but gives no separate first peak in the hydroxide. The heights weren't checked, and we found no measured spectrum of a film like these or of a defect.", "series": "O K edges: perfect cells of amorphous InGaZnO₄ (cooled at 270 K/ps)", "cell": {"name": "cell 3", "atoms": "In24 Ga24 Zn24 O96", "side_Å": 13.01, "film's_density_g/cm³": 5.75}, "atoms": [{"O": "atom 111", "neighbours_(and_how_many_O_each_metal_has)": "Zn at 1.90 Å (4 O), Zn at 1.97 Å (4 O), Zn at 2.01 Å (4 O), In at 2.27 Å (6 O)", "initial-state_shift_in_r²SCAN_eV": 0.32, "cross-section_in_Mb_at_every_0.5_eV_from_528_eV": {"r²SCAN, whole hole": "0.00 0.00 0.00 0.00 0.00 0.01 0.03 0.09 0.19 0.36 0.62 0.92 1.07 1.04 0.98 0.92 0.87 0.80 0.77 0.80 0.79 0.78 0.78 0.64 0.50 0.44 0.41 0.40 0.39 0.35 0.31 0.32 0.36 0.37 0.35 0.32 0.32 0.33 0.34 0.33 0.31"}, "peaks_in_eV_(and_Mb)": {"r²SCAN, whole hole": "534.1 (1.08), 537.6 (0.80), 544.3 (0.37)", "r²SCAN, half a hole": "535.7 (1.01), 538.7 (1.11), 544.0 (0.44)", "LAK, whole hole": "534.0 (1.09), 538.8 (0.77), 544.3 (0.36)"}, "edge_eV": {"r²SCAN, whole hole": 532.2, "r²SCAN, half a hole": 532.08, "LAK, whole hole": 532.11}, "mean_energy_eV": {"r²SCAN, whole hole": 538.4, "r²SCAN, half a hole": 538.66, "LAK, whole hole": 538.33}}, {"O": "atom 94", "neighbours_(and_how_many_O_each_metal_has)": "In at 2.11 Å (5 O), In at 2.25 Å (6 O), In at 2.27 Å (6 O), In at 2.39 Å (6 O)", "initial-state_shift_in_r²SCAN_eV": 0.0, "cross-section_in_Mb_at_every_0.5_eV_from_528_eV": {"r²SCAN, whole hole": "0.00 0.00 0.00 0.00 0.01 0.05 0.15 0.33 0.63 1.04 1.19 0.96 0.67 0.52 0.51 0.54 0.60 0.76 0.89 0.91 0.87 0.71 0.54 0.50 0.49 0.46 0.41 0.34 0.28 0.25 0.24 0.25 0.26 0.27 0.31 0.36 0.36 0.32 0.32 0.33 0.34"}, "peaks_in_eV_(and_Mb)": {"r²SCAN, whole hole": "532.9 (1.19), 537.3 (0.91), 545.7 (0.37)", "r²SCAN, half a hole": "533.0 (1.23), 537.6 (1.15), 545.3 (0.40)", "LAK, whole hole": "532.9 (1.14), 537.3 (0.87), 545.7 (0.37)"}, "edge_eV": {"r²SCAN, whole hole": 531.31, "r²SCAN, half a hole": 531.18, "LAK, whole hole": 531.3}, "mean_energy_eV": {"r²SCAN, whole hole": 537.9, "r²SCAN, half a hole": 537.98, "LAK, whole hole": 537.9}}, {"O": "atom 80", "neighbours_(and_how_many_O_each_metal_has)": "Zn at 1.91 Å (4 O), Zn at 1.92 Å (5 O), In at 2.03 Å (5 O)", "initial-state_shift_in_r²SCAN_eV": -0.79, "cross-section_in_Mb_at_every_0.5_eV_from_528_eV": {"r²SCAN, whole hole": "0.00 0.00 0.00 0.00 0.02 0.07 0.16 0.32 0.46 0.51 0.55 0.72 0.87 0.85 0.76 0.67 0.66 0.71 0.78 0.74 0.61 0.53 0.52 0.57 0.59 0.58 0.58 0.56 0.50 0.47 0.53 0.54 0.46 0.40 0.37 0.33 0.30 0.28 0.27 0.29 0.34"}, "peaks_in_eV_(and_Mb)": {"r²SCAN, whole hole": "534.1 (0.88), 537.1 (0.79), 539.8 (0.59), 543.3 (0.55)", "r²SCAN, half a hole": "534.3 (0.87), 537.1 (0.94), 540.8 (0.75), 543.1 (0.68)", "LAK, whole hole": "533.9 (0.87), 537.0 (0.76), 539.6 (0.55), 543.2 (0.55)"}, "edge_eV": {"r²SCAN, whole hole": 531.3, "r²SCAN, half a hole": 531.18, "LAK, whole hole": 531.21}, "mean_energy_eV": {"r²SCAN, whole hole": 538.58, "r²SCAN, half a hole": 538.85, "LAK, whole hole": 538.48}}, {"O": "atom 147", "neighbours_(and_how_many_O_each_metal_has)": "Zn at 1.87 Å (4 O), Zn at 1.94 Å (4 O), In at 2.03 Å (5 O)", "initial-state_shift_in_r²SCAN_eV": -1.14, "cross-section_in_Mb_at_every_0.5_eV_from_528_eV": {"r²SCAN, whole hole": "0.00 0.00 0.00 0.01 0.04 0.09 0.15 0.24 0.38 0.50 0.65 0.76 0.82 0.81 0.72 0.67 0.71 0.74 0.70 0.68 0.67 0.67 0.73 0.73 0.66 0.59 0.56 0.48 0.42 0.42 0.40 0.35 0.30 0.29 0.31 0.33 0.33 0.32 0.33 0.34 0.36"}, "peaks_in_eV_(and_Mb)": {"r²SCAN, whole hole": "534.2 (0.83), 536.4 (0.74), 539.3 (0.74)", "r²SCAN, half a hole": "534.3 (0.85), 536.6 (0.83), 539.5 (0.91), 545.3 (0.40)", "LAK, whole hole": "533.9 (0.78), 536.1 (0.73), 538.9 (0.70)"}, "edge_eV": {"r²SCAN, whole hole": 531.53, "r²SCAN, half a hole": 531.47, "LAK, whole hole": 531.38}, "mean_energy_eV": {"r²SCAN, whole hole": 538.47, "r²SCAN, half a hole": 538.75, "LAK, whole hole": 538.38}}, {"O": "atom 161", "neighbours_(and_how_many_O_each_metal_has)": "Ga at 1.84 Å (4 O), Ga at 1.91 Å (4 O), Ga at 1.96 Å (4 O)", "initial-state_shift_in_r²SCAN_eV": 0.91, "cross-section_in_Mb_at_every_0.5_eV_from_528_eV": {"r²SCAN, whole hole": "0.00 0.00 0.00 0.00 0.00 0.00 0.00 0.01 0.04 0.15 0.34 0.58 0.90 1.22 1.36 1.36 1.18 0.94 0.83 0.81 0.74 0.66 0.67 0.68 0.62 0.51 0.42 0.37 0.32 0.28 0.27 0.28 0.30 0.32 0.35 0.37 0.39 0.39 0.40 0.39 0.40"}, "peaks_in_eV_(and_Mb)": {"r²SCAN, whole hole": "535.3 (1.38)", "r²SCAN, half a hole": "535.8 (1.48)", "LAK, whole hole": "535.0 (1.31), 539.2 (0.65)"}, "edge_eV": {"r²SCAN, whole hole": 532.78, "r²SCAN, half a hole": 532.93, "LAK, whole hole": 532.7}, "mean_energy_eV": {"r²SCAN, whole hole": 538.63, "r²SCAN, half a hole": 539.09, "LAK, whole hole": 538.58}}, {"O": "atom 165", "neighbours_(and_how_many_O_each_metal_has)": "Ga at 1.88 Å (4 O), Ga at 1.97 Å (5 O), In at 2.24 Å (5 O), In at 2.55 Å (6 O)", "initial-state_shift_in_r²SCAN_eV": 0.22, "cross-section_in_Mb_at_every_0.5_eV_from_528_eV": {"r²SCAN, whole hole": "0.00 0.00 0.00 0.00 0.00 0.00 0.01 0.05 0.14 0.30 0.57 0.84 0.97 1.05 1.08 1.11 1.03 0.92 0.83 0.71 0.69 0.72 0.71 0.69 0.64 0.58 0.50 0.42 0.35 0.31 0.31 0.34 0.37 0.37 0.34 0.33 0.32 0.30 0.29 0.28 0.28"}, "peaks_in_eV_(and_Mb)": {"r²SCAN, whole hole": "535.4 (1.11), 538.6 (0.72), 544.2 (0.37)", "r²SCAN, half a hole": "535.5 (1.19), 543.9 (0.45)", "LAK, whole hole": "535.0 (1.16), 544.1 (0.37)"}, "edge_eV": {"r²SCAN, whole hole": 532.37, "r²SCAN, half a hole": 532.33, "LAK, whole hole": 532.34}, "mean_energy_eV": {"r²SCAN, whole hole": 538.41, "r²SCAN, half a hole": 538.74, "LAK, whole hole": 538.41}}, {"O": "atom 107", "neighbours_(and_how_many_O_each_metal_has)": "Ga at 1.84 Å (4 O), Ga at 1.95 Å (5 O), In at 2.13 Å (5 O)", "initial-state_shift_in_r²SCAN_eV": 0.13, "cross-section_in_Mb_at_every_0.5_eV_from_528_eV": {"r²SCAN, whole hole": "0.00 0.00 0.00 0.00 0.00 0.00 0.03 0.08 0.21 0.42 0.74 1.00 1.02 0.84 0.63 0.64 0.70 0.71 0.77 0.84 0.82 0.77 0.72 0.74 0.72 0.62 0.52 0.49 0.46 0.42 0.37 0.36 0.36 0.37 0.40 0.40 0.36 0.34 0.33 0.33 0.35"}, "peaks_in_eV_(and_Mb)": {"r²SCAN, whole hole": "533.8 (1.04), 537.6 (0.84), 545.2 (0.41)", "r²SCAN, half a hole": "534.0 (0.97), 535.5 (0.77), 537.4 (0.92), 545.0 (0.49)", "LAK, whole hole": "533.7 (1.01), 537.8 (0.82), 539.7 (0.70), 545.2 (0.40)"}, "edge_eV": {"r²SCAN, whole hole": 532.11, "r²SCAN, half a hole": 532.13, "LAK, whole hole": 532.04}, "mean_energy_eV": {"r²SCAN, whole hole": 538.73, "r²SCAN, half a hole": 539.1, "LAK, whole hole": 538.68}}, {"O": "atom 110", "neighbours_(and_how_many_O_each_metal_has)": "Ga at 1.83 Å (4 O), In at 2.10 Å (5 O), In at 2.30 Å (5 O)", "initial-state_shift_in_r²SCAN_eV": -0.15, "cross-section_in_Mb_at_every_0.5_eV_from_528_eV": {"r²SCAN, whole hole": "0.00 0.00 0.00 0.00 0.00 0.03 0.10 0.28 0.54 0.76 0.86 0.81 0.65 0.61 0.77 0.98 1.02 0.86 0.67 0.57 0.54 0.57 0.60 0.57 0.52 0.47 0.42 0.40 0.41 0.39 0.35 0.33 0.34 0.34 0.33 0.31 0.31 0.34 0.34 0.35 0.38"}, "peaks_in_eV_(and_Mb)": {"r²SCAN, whole hole": "533.1 (0.87), 535.8 (1.03), 539.0 (0.60)", "r²SCAN, half a hole": "533.2 (0.80), 535.9 (1.12), 538.8 (0.79)", "LAK, whole hole": "533.0 (0.84), 535.5 (0.99), 539.2 (0.59)"}, "edge_eV": {"r²SCAN, whole hole": 531.44, "r²SCAN, half a hole": 531.32, "LAK, whole hole": 531.35}, "mean_energy_eV": {"r²SCAN, whole hole": 538.25, "r²SCAN, half a hole": 538.46, "LAK, whole hole": 538.19}}], "mean_spectrum_of_those_atoms": {"cross-section_in_Mb_at_every_0.5_eV_from_528_eV": {"r²SCAN, whole hole": "0.00 0.00 0.00 0.00 0.01 0.03 0.08 0.17 0.32 0.51 0.69 0.82 0.87 0.87 0.85 0.86 0.85 0.81 0.78 0.76 0.72 0.68 0.66 0.64 0.59 0.53 0.48 0.43 0.39 0.36 0.35 0.35 0.34 0.34 0.35 0.34 0.34 0.33 0.33 0.33 0.34", "r²SCAN, half a hole": "0.00 0.00 0.00 0.01 0.02 0.05 0.11 0.21 0.33 0.49 0.64 0.75 0.80 0.83 0.87 0.94 0.97 0.96 0.96 0.94 0.89 0.86 0.85 0.82 0.77 0.71 0.66 0.58 0.50 0.45 0.44 0.43 0.42 0.42 0.41 0.40 0.39 0.38 0.37 0.38 0.38", "LAK, whole hole": "0.00 0.00 0.00 0.00 0.01 0.04 0.09 0.19 0.34 0.52 0.70 0.83 0.87 0.87 0.86 0.84 0.81 0.77 0.74 0.71 0.67 0.64 0.63 0.61 0.56 0.51 0.46 0.42 0.38 0.35 0.35 0.35 0.34 0.34 0.34 0.34 0.33 0.32 0.32 0.32 0.34"}, "peaks_in_eV_(and_Mb)": {"r²SCAN, whole hole": "534.2 (0.87)", "r²SCAN, half a hole": "536.0 (0.97)", "LAK, whole hole": "534.3 (0.87)"}, "edge_eV": {"r²SCAN, whole hole": 531.77, "r²SCAN, half a hole": 531.7, "LAK, whole hole": 531.7}, "mean_energy_eV": {"r²SCAN, whole hole": 538.42, "r²SCAN, half a hole": 538.71, "LAK, whole hole": 538.37}}, "run_times": ["r²SCAN ground state, with core levels and field gradients, in VASP (168 atoms): 626 s on 16 vCPUs (AMD EPYC).", "r²SCAN single point with a core hole, and its absorption at that density, in VASP, 8 runs (168 atoms): 1,421 to 4,742 s each on 16 vCPUs (AMD EPYC, Intel Xeon).", "r²SCAN single point with half a core hole, and its absorption at that density, in VASP, 8 runs (168 atoms): 1,533 to 3,337 s each on 16 vCPUs (AMD EPYC, Intel Xeon).", "LAK single point with a core hole, and its absorption at that density, in VASP, 8 runs (168 atoms): 1,876 to 3,626 s each on 16 vCPUs (AMD EPYC, Intel Xeon).", "LAK ground state, with core levels and field gradients, in VASP (168 atoms): 549 s on 16 vCPUs (Intel Xeon)."]}